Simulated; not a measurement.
{"material": "amorphous Ti₀.₇Ga₀.₃O₁.₃₅N₀.₃₄ on 4H-SiC", "family": "amorphous insulators on GaN and silicon carbide", "design": {"channel": "4H-SiC", "host": "Ti", "guest": "Ga", "share": 0.3, "nitrogen": 0.2}, "what": "one periodic stack of amorphous Ti₀.₇Ga₀.₃O₁.₃₅N₀.₃₄ and 4H-SiC(0001), with two interfaces", "formula": "Ga12Ti28C120H24N16O62Si120", "method": "Quenched from the melt with the learned potential PET-MAD, and partly relaxed in r²SCAN with the channel's inner planes held. The barriers use this stack's line-up, HSE06 edges for the channel, and dielectric-dependent PBE0 edges for the vibrating glass. The channel is two mirrored halves, whose backs are capped with hydrogen and face each other across a gap.", "check_against_measurements": {"summary": "Barriers for holes were compared with 18 photoemission values from three groups, mostly of simple oxides on GaN. A change of insulator within one group's values was 0.63 eV off, against 1.03 eV for predicting no change, but among the metal oxides alone it was hardly better than predicting no change. Barriers for electrons failed the same check (1.6 eV off, no better than no change), and oxynitrides, the interface's own dipole and the other properties are unchecked.", "properties": {"barrier for holes": {"bar": "missed, with an error in a change of 0.63 eV, where 0.5 was allowed and predicting no change gives 1.03", "least_change_taken_as_resolved": "0.65 eV"}}, "failed": {"barrier for electrons": "an error in a change of 1.63 eV, against a bar of 0.50 and 1.60 for predicting no change"}}, "known_limit": "Against 12 measured cases on GaN and SiC, ten of this method's conduction edges were within about 0.8 eV, as often high as low. MgO's was about 3 eV too low, and that of an oxide of Al and Ti 1.5 eV too high. So a change in the barrier for electrons between insulators was no better than predicting none.", "caveats": ["By our own rule, a cell is partly crystallised if its cations' strongest Bragg peak is over half a perfect crystal's. Glassy ones have 0.15 to 0.4 of it, and some lie between.", "The hybrid's gaps of these glasses can miss those of real films by about 2 eV either way. Silica's is 9.9 eV against a measured 8.9 (Afanas'ev and Stesmans, 2000), and MgO's barriers on GaN are 2.3 eV for holes and 0.1 for electrons, against a measured 1.2 and 2.8 (Supardan and colleagues, 2019)."], "quench_ps": 14.4, "partly_crystallised": false, "strongest_bragg_peak_of_the_cations": 0.335, "barriers_ev": {"electrons": -0.369, "holes": 1.139}, "r2scan_gap_at_one_k_point_ev": 1.075, "largest_force_left_ev_angstrom": 0.122, "structure_from_learned_potential": {"lattice_angstrom": [[9.228, 5.328, 0.0], [-9.228, 5.328, 0.0], [0.0, 0.0, 44.91]], "sites_fractional": [["Si", 0.9973, 0.498, 0.61], ["Si", 0.1662, 0.8343, 0.6098], ["Si", 0.9965, 0.9993, 0.6087], ["Si", 0.1625, 0.3311, 0.6102], ["Si", 0.3279, 0.6648, 0.6089], ["Si", 0.3285, 0.1667, 0.6107], ["Si", 0.4972, 0.504, 0.609], ["Si", 0.6616, 0.8338, 0.6095], ["Si", 0.4948, 0.9985, 0.6094], ["Si", 0.6677, 0.3352, 0.6105], ["Si", 0.8296, 0.6666, 0.6097], ["Si", 0.8273, 0.1667, 0.6107], ["C", 0.1621, 0.6653, 0.5958], ["C", 0.3311, 0.0022, 0.596], ["C", 0.1639, 0.1667, 0.5956], ["C", 0.3278, 0.4975, 0.5956], ["C", 0.4956, 0.8322, 0.5953], ["C", 0.4988, 0.3344, 0.5978], ["C", 0.6654, 0.6692, 0.5956], ["C", 0.8292, 0.0007, 0.5966], ["C", 0.6626, 0.1665, 0.5962], ["C", 0.8324, 0.5009, 0.5962], ["C", 0.9977, 0.8326, 0.5965], ["C", 0.9959, 0.3308, 0.5965], ["Si", 0.1657, 0.6663, 0.554], ["Si", 0.333, 0.0006, 0.5541], ["Si", 0.1665, 0.1669, 0.5539], ["Si", 0.3321, 0.4993, 0.5539], ["Si", 0.4992, 0.833, 0.5538], ["Si", 0.4998, 0.3332, 0.5547], ["Si", 0.6665, 0.6674, 0.5538], ["Si", 0.8325, 0.0004, 0.5542], ["Si", 0.6661, 0.1667, 0.5542], ["Si", 0.8334, 0.5002, 0.5541], ["Si", 0.9997, 0.833, 0.5542], ["Si", 0.9993, 0.3327, 0.5542], ["C", 0.1667, 0.5, 0.5402], ["C", 0.3333, 0.8333, 0.5402], ["C", 0.1667, 1.0, 0.5402], ["C", 0.3333, 0.3333, 0.5402], ["C", 0.5, 0.6667, 0.5402], ["C", 0.5, 0.1667, 0.5402], ["C", 0.6667, 0.5, 0.5402], ["C", 0.8333, 0.8333, 0.5402], ["C", 0.6667, 1.0, 0.5402], ["C", 0.8333, 0.3333, 0.5402], ["C", 0.0, 0.6667, 0.5402], ["C", 0.0, 0.1667, 0.5402], ["Si", 0.1667, 0.5, 0.4981], ["Si", 0.3333, 0.8333, 0.4981], ["Si", 0.1667, 1.0, 0.4981], ["Si", 0.3333, 0.3333, 0.4981], ["Si", 0.5, 0.6667, 0.4981], ["Si", 0.5, 0.1667, 0.4981], ["Si", 0.6667, 0.5, 0.4981], ["Si", 0.8333, 0.8333, 0.4981], ["Si", 0.6667, 1.0, 0.4981], ["Si", 0.8333, 0.3333, 0.4981], ["Si", 0.0, 0.6667, 0.4981], ["Si", 0.0, 0.1667, 0.4981], ["C", 0.1667, 0.6667, 0.484], ["C", 0.3333, 0.0, 0.484], ["C", 0.1667, 0.1667, 0.484], ["C", 0.3333, 0.5, 0.484], ["C", 0.5, 0.8333, 0.484], ["C", 0.5, 0.3333, 0.484], ["C", 0.6667, 0.6667, 0.484], ["C", 0.8333, 0.0, 0.484], ["C", 0.6667, 0.1667, 0.484], ["C", 0.8333, 0.5, 0.484], ["C", 0.0, 0.8333, 0.484], ["C", 0.0, 0.3333, 0.484], ["Si", 0.1667, 0.6667, 0.442], ["Si", 0.3333, 0.0, 0.442], ["Si", 0.1667, 0.1667, 0.442], ["Si", 0.3333, 0.5, 0.442], ["Si", 0.5, 0.8333, 0.442], ["Si", 0.5, 0.3333, 0.442], ["Si", 0.6667, 0.6667, 0.442], ["Si", 0.8333, 0.0, 0.442], ["Si", 0.6667, 0.1667, 0.442], ["Si", 0.8333, 0.5, 0.442], ["Si", 0.0, 0.8333, 0.442], ["Si", 0.0, 0.3333, 0.442], ["C", 1.0, 0.5, 0.4281], ["C", 0.1667, 0.8333, 0.4281], ["C", 0.0, 0.0, 0.4281], ["C", 0.1667, 0.3333, 0.4281], ["C", 0.3333, 0.6667, 0.4281], ["C", 0.3333, 0.1667, 0.4281], ["C", 0.5, 0.5, 0.4281], ["C", 0.6667, 0.8333, 0.4281], ["C", 0.5, 1.0, 0.4281], ["C", 0.6667, 0.3333, 0.4281], ["C", 0.8333, 0.6667, 0.4281], ["C", 0.8333, 0.1667, 0.4281], ["Si", 1.0, 0.5, 0.3859], ["Si", 0.1667, 0.8333, 0.3859], ["Si", 0.0, 0.0, 0.3859], ["Si", 0.1667, 0.3333, 0.3859], ["Si", 0.3333, 0.6667, 0.3859], ["Si", 0.3333, 0.1667, 0.3859], ["Si", 0.5, 0.5, 0.3859], ["Si", 0.6667, 0.8333, 0.3859], ["Si", 0.5, 1.0, 0.3859], ["Si", 0.6667, 0.3333, 0.3859], ["Si", 0.8333, 0.6667, 0.3859], ["Si", 0.8333, 0.1667, 0.3859], ["C", 0.1667, 0.6667, 0.3719], ["C", 0.3333, 0.0, 0.3719], ["C", 0.1667, 0.1667, 0.3719], ["C", 0.3333, 0.5, 0.3719], ["C", 0.5, 0.8333, 0.3719], ["C", 0.5, 0.3333, 0.3719], ["C", 0.6667, 0.6667, 0.3719], ["C", 0.8333, 0.0, 0.3719], ["C", 0.6667, 0.1667, 0.3719], ["C", 0.8333, 0.5, 0.3719], ["C", 0.0, 0.8333, 0.3719], ["C", 0.0, 0.3333, 0.3719], ["H", 0.1667, 0.6667, 0.3481], ["H", 0.3333, 0.0, 0.3481], ["H", 0.1667, 0.1667, 0.3481], ["H", 0.3333, 0.5, 0.3481], ["H", 0.5, 0.8333, 0.3481], ["H", 0.5, 0.3333, 0.3481], ["H", 0.6667, 0.6667, 0.3481], ["H", 0.8333, 0.0, 0.3481], ["H", 0.6667, 0.1667, 0.3481], ["H", 0.8333, 0.5, 0.3481], ["H", 0.0, 0.8333, 0.3481], ["H", 0.0, 0.3333, 0.3481], ["Si", 0.0019, 0.5022, 0.999], ["Si", 0.1651, 0.8351, 0.0012], ["Si", 0.9994, 0.0012, 0.0006], ["Si", 0.1669, 0.3332, 0.9996], ["Si", 0.3329, 0.6683, 0.999], ["Si", 0.3325, 0.1659, 0.9981], ["Si", 0.5021, 0.503, 0.999], ["Si", 0.6669, 0.8326, 0.9995], ["Si", 0.5007, 0.0036, 0.0001], ["Si", 0.6691, 0.3347, 0.0005], ["Si", 0.8332, 0.6673, 0.0001], ["Si", 0.8313, 0.1652, 1.0], ["C", 0.1666, 0.6681, 0.0142], ["C", 0.3332, 0.001, 0.0139], ["C", 0.1671, 0.1668, 0.0141], ["C", 0.334, 0.5013, 0.0131], ["C", 0.501, 0.8353, 0.013], ["C", 0.5001, 0.3338, 0.0126], ["C", 0.6676, 0.6677, 0.0142], ["C", 0.8325, 0.0001, 0.0141], ["C", 0.6673, 0.1679, 0.0145], ["C", 0.8346, 0.5017, 0.0139], ["C", 0.9983, 0.8341, 0.0142], ["C", 0.9991, 0.3335, 0.013], ["Si", 0.1667, 0.6667, 0.0559], ["Si", 0.3334, 0.0004, 0.0559], ["Si", 0.167, 0.1667, 0.0558], ["Si", 0.3335, 0.5002, 0.0555], ["Si", 0.5001, 0.8336, 0.0555], ["Si", 0.4997, 0.3333, 0.0554], ["Si", 0.6667, 0.6668, 0.056], ["Si", 0.8331, 0.0001, 0.0561], ["Si", 0.6669, 0.1669, 0.0563], ["Si", 0.8337, 0.5004, 0.0559], ["Si", 0.9995, 0.8334, 0.0563], ["Si", 0.9998, 0.3334, 0.0555], ["C", 0.1667, 0.5, 0.07], ["C", 0.3333, 0.8333, 0.07], ["C", 0.1667, 1.0, 0.07], ["C", 0.3333, 0.3333, 0.07], ["C", 0.5, 0.6667, 0.07], ["C", 0.5, 0.1667, 0.07], ["C", 0.6667, 0.5, 0.07], ["C", 0.8333, 0.8333, 0.07], ["C", 0.6667, 1.0, 0.07], ["C", 0.8333, 0.3333, 0.07], ["C", 0.0, 0.6667, 0.07], ["C", 0.0, 0.1667, 0.07], ["Si", 0.1667, 0.5, 0.1121], ["Si", 0.3333, 0.8333, 0.1121], ["Si", 0.1667, 1.0, 0.1121], ["Si", 0.3333, 0.3333, 0.1121], ["Si", 0.5, 0.6667, 0.1121], ["Si", 0.5, 0.1667, 0.1121], ["Si", 0.6667, 0.5, 0.1121], ["Si", 0.8333, 0.8333, 0.1121], ["Si", 0.6667, 1.0, 0.1121], ["Si", 0.8333, 0.3333, 0.1121], ["Si", 0.0, 0.6667, 0.1121], ["Si", 0.0, 0.1667, 0.1121], ["C", 0.1667, 0.6667, 0.1262], ["C", 0.3333, 0.0, 0.1262], ["C", 0.1667, 0.1667, 0.1262], ["C", 0.3333, 0.5, 0.1262], ["C", 0.5, 0.8333, 0.1262], ["C", 0.5, 0.3333, 0.1262], ["C", 0.6667, 0.6667, 0.1262], ["C", 0.8333, 0.0, 0.1262], ["C", 0.6667, 0.1667, 0.1262], ["C", 0.8333, 0.5, 0.1262], ["C", 0.0, 0.8333, 0.1262], ["C", 0.0, 0.3333, 0.1262], ["Si", 0.1667, 0.6667, 0.1682], ["Si", 0.3333, 0.0, 0.1682], ["Si", 0.1667, 0.1667, 0.1682], ["Si", 0.3333, 0.5, 0.1682], ["Si", 0.5, 0.8333, 0.1682], ["Si", 0.5, 0.3333, 0.1682], ["Si", 0.6667, 0.6667, 0.1682], ["Si", 0.8333, 0.0, 0.1682], ["Si", 0.6667, 0.1667, 0.1682], ["Si", 0.8333, 0.5, 0.1682], ["Si", 0.0, 0.8333, 0.1682], ["Si", 0.0, 0.3333, 0.1682], ["C", 1.0, 0.5, 0.1821], ["C", 0.1667, 0.8333, 0.1821], ["C", 0.0, 0.0, 0.1821], ["C", 0.1667, 0.3333, 0.1821], ["C", 0.3333, 0.6667, 0.1821], ["C", 0.3333, 0.1667, 0.1821], ["C", 0.5, 0.5, 0.1821], ["C", 0.6667, 0.8333, 0.1821], ["C", 0.5, 1.0, 0.1821], ["C", 0.6667, 0.3333, 0.1821], ["C", 0.8333, 0.6667, 0.1821], ["C", 0.8333, 0.1667, 0.1821], ["Si", 1.0, 0.5, 0.2243], ["Si", 0.1667, 0.8333, 0.2243], ["Si", 0.0, 0.0, 0.2243], ["Si", 0.1667, 0.3333, 0.2243], ["Si", 0.3333, 0.6667, 0.2243], ["Si", 0.3333, 0.1667, 0.2243], ["Si", 0.5, 0.5, 0.2243], ["Si", 0.6667, 0.8333, 0.2243], ["Si", 0.5, 1.0, 0.2243], ["Si", 0.6667, 0.3333, 0.2243], ["Si", 0.8333, 0.6667, 0.2243], ["Si", 0.8333, 0.1667, 0.2243], ["C", 0.1667, 0.6667, 0.2383], ["C", 0.3333, 0.0, 0.2383], ["C", 0.1667, 0.1667, 0.2383], ["C", 0.3333, 0.5, 0.2383], ["C", 0.5, 0.8333, 0.2383], ["C", 0.5, 0.3333, 0.2383], ["C", 0.6667, 0.6667, 0.2383], ["C", 0.8333, 0.0, 0.2383], ["C", 0.6667, 0.1667, 0.2383], ["C", 0.8333, 0.5, 0.2383], ["C", 0.0, 0.8333, 0.2383], ["C", 0.0, 0.3333, 0.2383], ["H", 0.1667, 0.6667, 0.2621], ["H", 0.3333, 0.0, 0.2621], ["H", 0.1667, 0.1667, 0.2621], ["H", 0.3333, 0.5, 0.2621], ["H", 0.5, 0.8333, 0.2621], ["H", 0.5, 0.3333, 0.2621], ["H", 0.6667, 0.6667, 0.2621], ["H", 0.8333, 0.0, 0.2621], ["H", 0.6667, 0.1667, 0.2621], ["H", 0.8333, 0.5, 0.2621], ["H", 0.0, 0.8333, 0.2621], ["H", 0.0, 0.3333, 0.2621], ["O", 0.5485, 0.1322, 0.8138], ["O", 0.8093, 0.5631, 0.8526], ["Ti", 0.2586, 0.9739, 0.7702], ["O", 0.9841, 0.1182, 0.9151], ["Ti", 0.8264, 0.9963, 0.9354], ["O", 0.5077, 0.3509, 0.7253], ["O", 0.9885, 0.6685, 0.9162], ["Ga", 0.9901, 0.8326, 0.9341], ["O", 0.6539, 0.1771, 0.6958], ["O", 0.4777, 0.393, 0.7929], ["Ti", 0.4079, 0.1163, 0.8371], ["N", 0.1651, 0.6726, 0.6947], ["O", 0.2909, 0.833, 0.9169], ["O", 0.6069, 0.6196, 0.697], ["Ti", 0.1529, 0.6352, 0.7825], ["O", 0.3457, 0.0019, 0.6964], ["O", 0.7296, 0.562, 0.762], ["O", 0.4903, 0.8361, 0.6898], ["N", 0.0068, 0.5177, 0.9608], ["Ga", 0.7678, 0.0076, 0.7384], ["Ga", 0.6949, 0.7103, 0.7692], ["O", 0.5135, 0.1168, 0.9118], ["O", 0.242, 0.1636, 0.8491], ["Ti", 0.8568, 0.512, 0.938], ["Ti", 0.9493, 0.7265, 0.8339], ["O", 0.3105, 0.8134, 0.7704], ["Ga", 0.1973, 0.5161, 0.8396], ["O", 0.265, 0.9972, 0.8086], ["O", 0.9981, 0.353, 0.6969], ["Ti", 0.1637, 0.521, 0.6729], ["O", 0.6893, 0.0287, 0.915], ["O", 0.8354, 0.6669, 0.9628], ["O", 0.2325, 0.3741, 0.7397], ["N", 0.3851, 0.5072, 0.8487], ["Ti", 0.5978, 0.3711, 0.7658], ["O", 0.8105, 0.145, 0.9632], ["O", 0.5064, 0.029, 0.9637], ["Ti", 0.3163, 0.8527, 0.6741], ["O", 0.9146, 0.0348, 0.8597], ["N", 0.0449, 0.52, 0.7498], ["Ti", 0.8112, 0.3278, 0.6749], ["O", 0.8189, 0.6621, 0.646], ["O", 0.6766, 0.8295, 0.963], ["N", 0.8396, 0.8876, 0.7523], ["Ti", 0.6328, 0.6549, 0.9339], ["O", 0.9223, 0.1796, 0.7538], ["Ga", 0.2176, 0.8055, 0.8782], ["N", 0.3203, 0.1571, 0.9601], ["O", 0.0976, 0.8157, 0.7446], ["Ti", 0.7001, 0.4243, 0.8809], ["O", 0.8056, 0.1655, 0.6476], ["Ti", 0.4369, 0.5333, 0.8085], ["Ti", 0.4186, 0.48, 0.7256], ["Ga", 0.3244, 0.012, 0.9351], ["O", 0.6897, 0.3359, 0.9637], ["O", 0.8179, 0.8291, 0.9187], ["O", 0.1549, 0.3203, 0.6474], ["Ti", 0.7721, 0.6193, 0.6847], ["O", 0.1208, 0.0472, 0.7664], ["O", 0.3082, 0.1663, 0.6473], ["Ga", 0.4299, 0.6779, 0.8749], ["O", 0.7273, 0.1733, 0.862], ["N", 0.3186, 0.6562, 0.647], ["O", 0.993, 0.9992, 0.9635], ["Ti", 0.6613, 0.1727, 0.9385], ["N", 0.1462, 0.9933, 0.9137], ["O", 0.5093, 0.6556, 0.9086], ["N", 0.8001, 0.0596, 0.8087], ["O", 0.7831, 0.3503, 0.9108], ["Ti", 0.0506, 0.3516, 0.7366], ["O", 0.3298, 0.5166, 0.6926], ["Ti", 0.4652, 0.7661, 0.775], ["O", 0.7102, 0.2889, 0.7676], ["Ti", 0.3657, 0.3335, 0.8688], ["O", 0.8364, 0.4909, 0.6978], ["O", 0.3956, 0.9773, 0.8631], ["O", 0.5005, 0.5323, 0.6445], ["O", 0.9236, 0.7608, 0.703], ["O", 0.1575, 0.837, 0.9642], ["Ga", 0.0134, 0.9274, 0.7293], ["O", 0.693, 0.3455, 0.647], ["Ga", 0.6797, 0.1264, 0.7886], ["O", 0.1081, 0.0833, 0.7031], ["Ga", 0.1781, 0.6833, 0.9444], ["N", 0.8868, 0.8518, 0.8133], ["O", 0.9955, 0.4787, 0.6467], ["Ti", 0.1795, 0.1866, 0.9397], ["N", 0.5926, 0.7349, 0.8042], ["Ti", 0.7476, 0.8971, 0.8334], ["O", 0.588, 0.8646, 0.8618], ["O", 0.4239, 0.1172, 0.7545], ["Ga", 0.8926, 0.1874, 0.8444], ["Ti", 0.5843, 0.0277, 0.8806], ["O", 0.1846, 0.8422, 0.6456], ["O", 0.327, 0.6753, 0.9631], ["Ti", 0.0996, 0.0819, 0.8835], ["Ti", 0.4872, 0.6624, 0.6699], ["O", 0.7823, 0.0085, 0.6986], ["O", 0.9991, 0.0061, 0.6452], ["N", 0.5238, 0.3024, 0.8625], ["N", 0.2454, 0.2677, 0.9008], ["Ti", 0.1446, 0.1477, 0.666], ["N", 0.2471, 0.6544, 0.8682], ["O", 0.0801, 0.8407, 0.8609], ["N", 0.2876, 0.5829, 0.7975], ["O", 0.0429, 0.6645, 0.8092], ["N", 0.4932, 0.6421, 0.7503], ["Ti", 0.9507, 0.0056, 0.7859], ["Ti", 0.6504, 0.994, 0.6734], ["O", 0.6044, 0.9666, 0.7606], ["O", 0.0295, 0.3569, 0.8313], ["O", 0.1645, 0.3198, 0.9636], ["O", 0.491, 0.989, 0.6458], ["Ti", 0.0216, 0.6432, 0.7213], ["Ga", 0.4851, 0.1628, 0.7152], ["O", 0.6802, 0.5266, 0.9114], ["O", 0.5197, 0.5233, 0.963], ["O", 0.6489, 0.8388, 0.6464]]}, "structure_after_r2scan": {"lattice_angstrom": [[9.228, 5.328, 0.0], [-9.228, 5.328, 0.0], [0.0, 0.0, 44.91]], "sites_fractional": [["Si", 0.9984, 0.4975, 0.6102], ["Si", 0.1672, 0.8337, 0.6103], ["Si", 0.9973, 0.9987, 0.6091], ["Si", 0.1637, 0.3307, 0.6103], ["Si", 0.3296, 0.6646, 0.6093], ["Si", 0.3295, 0.166, 0.6109], ["Si", 0.4982, 0.5034, 0.6092], ["Si", 0.6631, 0.8332, 0.6094], ["Si", 0.4964, 0.9982, 0.6098], ["Si", 0.6685, 0.3349, 0.6108], ["Si", 0.8309, 0.6661, 0.6099], ["Si", 0.8286, 0.1663, 0.6106], ["C", 0.1632, 0.6652, 0.5961], ["C", 0.3322, 0.0015, 0.5963], ["C", 0.1646, 0.1659, 0.5958], ["C", 0.3292, 0.4974, 0.5957], ["C", 0.497, 0.8322, 0.5955], ["C", 0.4995, 0.334, 0.598], ["C", 0.6664, 0.6685, 0.5957], ["C", 0.8305, 0.0003, 0.5967], ["C", 0.6636, 0.1664, 0.5964], ["C", 0.8333, 0.5005, 0.5964], ["C", 0.9989, 0.8324, 0.5967], ["C", 0.9971, 0.3307, 0.5965], ["Si", 0.1658, 0.6662, 0.5542], ["Si", 0.3332, 0.0005, 0.5543], ["Si", 0.1665, 0.1667, 0.554], ["Si", 0.3322, 0.4993, 0.554], ["Si", 0.4993, 0.8329, 0.5539], ["Si", 0.4999, 0.333, 0.5547], ["Si", 0.6667, 0.6673, 0.5539], ["Si", 0.8327, 0.0003, 0.5542], ["Si", 0.6661, 0.1667, 0.5543], ["Si", 0.8336, 0.5001, 0.5543], ["Si", 1.0, 0.833, 0.5543], ["Si", 0.9994, 0.3326, 0.5543], ["C", 0.1667, 0.5, 0.5402], ["C", 0.3333, 0.8333, 0.5402], ["C", 0.1667, 1.0, 0.5402], ["C", 0.3333, 0.3333, 0.5402], ["C", 0.5, 0.6667, 0.5402], ["C", 0.5, 0.1667, 0.5402], ["C", 0.6667, 0.5, 0.5402], ["C", 0.8333, 0.8333, 0.5402], ["C", 0.6667, 1.0, 0.5402], ["C", 0.8333, 0.3333, 0.5402], ["C", 0.0, 0.6667, 0.5402], ["C", 0.0, 0.1667, 0.5402], ["Si", 0.1667, 0.5, 0.4981], ["Si", 0.3333, 0.8333, 0.4981], ["Si", 0.1667, 1.0, 0.4981], ["Si", 0.3333, 0.3333, 0.4981], ["Si", 0.5, 0.6667, 0.4981], ["Si", 0.5, 0.1667, 0.4981], ["Si", 0.6667, 0.5, 0.4981], ["Si", 0.8333, 0.8333, 0.4981], ["Si", 0.6667, 1.0, 0.4981], ["Si", 0.8333, 0.3333, 0.4981], ["Si", 0.0, 0.6667, 0.4981], ["Si", 0.0, 0.1667, 0.4981], ["C", 0.1667, 0.6667, 0.484], ["C", 0.3333, 0.0, 0.484], ["C", 0.1667, 0.1667, 0.484], ["C", 0.3333, 0.5, 0.484], ["C", 0.5, 0.8333, 0.484], ["C", 0.5, 0.3333, 0.484], ["C", 0.6667, 0.6667, 0.484], ["C", 0.8333, 0.0, 0.484], ["C", 0.6667, 0.1667, 0.484], ["C", 0.8333, 0.5, 0.484], ["C", 0.0, 0.8333, 0.484], ["C", 0.0, 0.3333, 0.484], ["Si", 0.1667, 0.6667, 0.442], ["Si", 0.3333, 0.0, 0.442], ["Si", 0.1667, 0.1667, 0.442], ["Si", 0.3333, 0.5, 0.442], ["Si", 0.5, 0.8333, 0.442], ["Si", 0.5, 0.3333, 0.442], ["Si", 0.6667, 0.6667, 0.442], ["Si", 0.8333, 0.0, 0.442], ["Si", 0.6667, 0.1667, 0.442], ["Si", 0.8333, 0.5, 0.442], ["Si", 0.0, 0.8333, 0.442], ["Si", 0.0, 0.3333, 0.442], ["C", 1.0, 0.5, 0.4281], ["C", 0.1667, 0.8333, 0.4281], ["C", 0.0, 0.0, 0.4281], ["C", 0.1667, 0.3333, 0.4281], ["C", 0.3333, 0.6667, 0.4281], ["C", 0.3333, 0.1667, 0.4281], ["C", 0.5, 0.5, 0.4281], ["C", 0.6667, 0.8333, 0.4281], ["C", 0.5, 1.0, 0.4281], ["C", 0.6667, 0.3333, 0.4281], ["C", 0.8333, 0.6667, 0.4281], ["C", 0.8333, 0.1667, 0.4281], ["Si", 1.0, 0.5, 0.3859], ["Si", 0.1667, 0.8333, 0.3859], ["Si", 0.0, 0.0, 0.3859], ["Si", 0.1667, 0.3333, 0.3859], ["Si", 0.3333, 0.6667, 0.3859], ["Si", 0.3333, 0.1667, 0.3859], ["Si", 0.5, 0.5, 0.3859], ["Si", 0.6667, 0.8333, 0.3859], ["Si", 0.5, 1.0, 0.3859], ["Si", 0.6667, 0.3333, 0.3859], ["Si", 0.8333, 0.6667, 0.3859], ["Si", 0.8333, 0.1667, 0.3859], ["C", 0.1667, 0.6667, 0.3719], ["C", 0.3333, 0.0, 0.3719], ["C", 0.1667, 0.1667, 0.3719], ["C", 0.3333, 0.5, 0.3719], ["C", 0.5, 0.8333, 0.3719], ["C", 0.5, 0.3333, 0.3719], ["C", 0.6667, 0.6667, 0.3719], ["C", 0.8333, 0.0, 0.3719], ["C", 0.6667, 0.1667, 0.3719], ["C", 0.8333, 0.5, 0.3719], ["C", 0.0, 0.8333, 0.3719], ["C", 0.0, 0.3333, 0.3719], ["H", 0.1667, 0.6667, 0.3481], ["H", 0.3333, 0.0, 0.3481], ["H", 0.1667, 0.1667, 0.3481], ["H", 0.3333, 0.5, 0.3481], ["H", 0.5, 0.8333, 0.3481], ["H", 0.5, 0.3333, 0.3481], ["H", 0.6667, 0.6667, 0.3481], ["H", 0.8333, 0.0, 0.3481], ["H", 0.6667, 0.1667, 0.3481], ["H", 0.8333, 0.5, 0.3481], ["H", 0.0, 0.8333, 0.3481], ["H", 0.0, 0.3333, 0.3481], ["Si", 0.0035, 0.5008, 0.9998], ["Si", 0.1661, 0.8336, 0.0014], ["Si", 0.0016, 0.0011, 0.001], ["Si", 0.169, 0.3326, 1.0], ["Si", 0.3339, 0.6674, 0.9993], ["Si", 0.3344, 0.165, 0.9985], ["Si", 0.5038, 0.5026, 0.9994], ["Si", 0.6691, 0.832, 0.9998], ["Si", 0.5019, 0.0024, 0.0004], ["Si", 0.6706, 0.3336, 0.0008], ["Si", 0.834, 0.6658, 0.0005], ["Si", 0.833, 0.164, 0.0004], ["C", 0.168, 0.6675, 0.0145], ["C", 0.3343, 0.9996, 0.0141], ["C", 0.1689, 0.1664, 0.0143], ["C", 0.3355, 0.5008, 0.0133], ["C", 0.5027, 0.8345, 0.013], ["C", 0.5019, 0.3334, 0.0127], ["C", 0.6689, 0.667, 0.0144], ["C", 0.8343, 0.9994, 0.0142], ["C", 0.6686, 0.1669, 0.0147], ["C", 0.8356, 0.5005, 0.0142], ["C", 0.9996, 0.8333, 0.0142], ["C", 0.0008, 0.3322, 0.0132], ["Si", 0.1668, 0.6666, 0.0561], ["Si", 0.3335, 0.0, 0.056], ["Si", 0.1673, 0.1666, 0.056], ["Si", 0.3337, 0.5001, 0.0555], ["Si", 0.5004, 0.8334, 0.0555], ["Si", 0.5, 0.3332, 0.0554], ["Si", 0.6669, 0.6666, 0.0561], ["Si", 0.8333, 0.9998, 0.0561], ["Si", 0.667, 0.1666, 0.0563], ["Si", 0.8337, 0.5002, 0.0561], ["Si", 0.9996, 0.8332, 0.0562], ["Si", 0.0, 0.333, 0.0557], ["C", 0.1667, 0.5, 0.07], ["C", 0.3333, 0.8333, 0.07], ["C", 0.1667, 1.0, 0.07], ["C", 0.3333, 0.3333, 0.07], ["C", 0.5, 0.6667, 0.07], ["C", 0.5, 0.1667, 0.07], ["C", 0.6667, 0.5, 0.07], ["C", 0.8333, 0.8333, 0.07], ["C", 0.6667, 1.0, 0.07], ["C", 0.8333, 0.3333, 0.07], ["C", 0.0, 0.6667, 0.07], ["C", 0.0, 0.1667, 0.07], ["Si", 0.1667, 0.5, 0.1121], ["Si", 0.3333, 0.8333, 0.1121], ["Si", 0.1667, 1.0, 0.1121], ["Si", 0.3333, 0.3333, 0.1121], ["Si", 0.5, 0.6667, 0.1121], ["Si", 0.5, 0.1667, 0.1121], ["Si", 0.6667, 0.5, 0.1121], ["Si", 0.8333, 0.8333, 0.1121], ["Si", 0.6667, 1.0, 0.1121], ["Si", 0.8333, 0.3333, 0.1121], ["Si", 0.0, 0.6667, 0.1121], ["Si", 0.0, 0.1667, 0.1121], ["C", 0.1667, 0.6667, 0.1262], ["C", 0.3333, 0.0, 0.1262], ["C", 0.1667, 0.1667, 0.1262], ["C", 0.3333, 0.5, 0.1262], ["C", 0.5, 0.8333, 0.1262], ["C", 0.5, 0.3333, 0.1262], ["C", 0.6667, 0.6667, 0.1262], ["C", 0.8333, 0.0, 0.1262], ["C", 0.6667, 0.1667, 0.1262], ["C", 0.8333, 0.5, 0.1262], ["C", 0.0, 0.8333, 0.1262], ["C", 0.0, 0.3333, 0.1262], ["Si", 0.1667, 0.6667, 0.1682], ["Si", 0.3333, 0.0, 0.1682], ["Si", 0.1667, 0.1667, 0.1682], ["Si", 0.3333, 0.5, 0.1682], ["Si", 0.5, 0.8333, 0.1682], ["Si", 0.5, 0.3333, 0.1682], ["Si", 0.6667, 0.6667, 0.1682], ["Si", 0.8333, 0.0, 0.1682], ["Si", 0.6667, 0.1667, 0.1682], ["Si", 0.8333, 0.5, 0.1682], ["Si", 0.0, 0.8333, 0.1682], ["Si", 0.0, 0.3333, 0.1682], ["C", 1.0, 0.5, 0.1821], ["C", 0.1667, 0.8333, 0.1821], ["C", 0.0, 0.0, 0.1821], ["C", 0.1667, 0.3333, 0.1821], ["C", 0.3333, 0.6667, 0.1821], ["C", 0.3333, 0.1667, 0.1821], ["C", 0.5, 0.5, 0.1821], ["C", 0.6667, 0.8333, 0.1821], ["C", 0.5, 1.0, 0.1821], ["C", 0.6667, 0.3333, 0.1821], ["C", 0.8333, 0.6667, 0.1821], ["C", 0.8333, 0.1667, 0.1821], ["Si", 1.0, 0.5, 0.2243], ["Si", 0.1667, 0.8333, 0.2243], ["Si", 0.0, 0.0, 0.2243], ["Si", 0.1667, 0.3333, 0.2243], ["Si", 0.3333, 0.6667, 0.2243], ["Si", 0.3333, 0.1667, 0.2243], ["Si", 0.5, 0.5, 0.2243], ["Si", 0.6667, 0.8333, 0.2243], ["Si", 0.5, 1.0, 0.2243], ["Si", 0.6667, 0.3333, 0.2243], ["Si", 0.8333, 0.6667, 0.2243], ["Si", 0.8333, 0.1667, 0.2243], ["C", 0.1667, 0.6667, 0.2383], ["C", 0.3333, 0.0, 0.2383], ["C", 0.1667, 0.1667, 0.2383], ["C", 0.3333, 0.5, 0.2383], ["C", 0.5, 0.8333, 0.2383], ["C", 0.5, 0.3333, 0.2383], ["C", 0.6667, 0.6667, 0.2383], ["C", 0.8333, 0.0, 0.2383], ["C", 0.6667, 0.1667, 0.2383], ["C", 0.8333, 0.5, 0.2383], ["C", 0.0, 0.8333, 0.2383], ["C", 0.0, 0.3333, 0.2383], ["H", 0.1667, 0.6667, 0.2621], ["H", 0.3333, 0.0, 0.2621], ["H", 0.1667, 0.1667, 0.2621], ["H", 0.3333, 0.5, 0.2621], ["H", 0.5, 0.8333, 0.2621], ["H", 0.5, 0.3333, 0.2621], ["H", 0.6667, 0.6667, 0.2621], ["H", 0.8333, 0.0, 0.2621], ["H", 0.6667, 0.1667, 0.2621], ["H", 0.8333, 0.5, 0.2621], ["H", 0.0, 0.8333, 0.2621], ["H", 0.0, 0.3333, 0.2621], ["O", 0.5642, 0.1205, 0.8155], ["O", 0.8222, 0.5662, 0.853], ["Ti", 0.2739, 0.9716, 0.7696], ["O", 0.9949, 0.1189, 0.915], ["Ti", 0.8369, 0.9959, 0.9358], ["O", 0.5148, 0.3477, 0.7247], ["O", 0.9945, 0.6638, 0.9167], ["Ga", 0.9987, 0.8289, 0.9344], ["O", 0.6611, 0.1765, 0.6959], ["O", 0.4936, 0.392, 0.7926], ["Ti", 0.4224, 0.1112, 0.8372], ["N", 0.1723, 0.6687, 0.6949], ["O", 0.2968, 0.8308, 0.9175], ["O", 0.6145, 0.6196, 0.6969], ["Ti", 0.1685, 0.6327, 0.7826], ["O", 0.3493, 0.9953, 0.6974], ["O", 0.7412, 0.5572, 0.7605], ["O", 0.4965, 0.8346, 0.6903], ["N", 0.0086, 0.5145, 0.9616], ["Ga", 0.783, 0.0069, 0.7385], ["Ga", 0.705, 0.7049, 0.7669], ["O", 0.5217, 0.1134, 0.9117], ["O", 0.2537, 0.1563, 0.8495], ["Ti", 0.8608, 0.5081, 0.9389], ["Ti", 0.9651, 0.7237, 0.834], ["O", 0.3243, 0.8081, 0.7697], ["Ga", 0.2151, 0.5151, 0.8396], ["O", 0.2801, 0.9909, 0.808], ["O", 0.005, 0.35, 0.6971], ["Ti", 0.1686, 0.5182, 0.6725], ["O", 0.6973, 0.026, 0.9155], ["O", 0.8353, 0.6623, 0.9631], ["O", 0.2439, 0.3735, 0.7407], ["N", 0.4077, 0.5088, 0.8489], ["Ti", 0.6095, 0.3661, 0.7652], ["O", 0.8144, 0.1432, 0.9636], ["O", 0.5083, 0.028, 0.9639], ["Ti", 0.3188, 0.8477, 0.6737], ["O", 0.9266, 0.0278, 0.8604], ["N", 0.0564, 0.5162, 0.7501], ["Ti", 0.8153, 0.3261, 0.6742], ["O", 0.8221, 0.661, 0.6462], ["O", 0.6842, 0.8291, 0.9633], ["N", 0.8536, 0.8854, 0.7522], ["Ti", 0.6423, 0.6543, 0.9351], ["O", 0.9362, 0.1773, 0.7547], ["Ga", 0.233, 0.8011, 0.8783], ["N", 0.3232, 0.1541, 0.9604], ["O", 0.1089, 0.8116, 0.7444], ["Ti", 0.7113, 0.4239, 0.8814], ["O", 0.8101, 0.1648, 0.6476], ["Ti", 0.4553, 0.5329, 0.8086], ["Ti", 0.4258, 0.4759, 0.725], ["Ga", 0.3336, 0.0116, 0.9354], ["O", 0.6932, 0.3337, 0.964], ["O", 0.8281, 0.8282, 0.9195], ["O", 0.1583, 0.3213, 0.6476], ["Ti", 0.7803, 0.6187, 0.6849], ["O", 0.1364, 0.044, 0.7663], ["O", 0.3098, 0.1646, 0.6475], ["Ga", 0.4473, 0.677, 0.875], ["O", 0.7476, 0.174, 0.863], ["N", 0.3227, 0.6582, 0.6476], ["O", 0.9995, 0.0019, 0.9638], ["Ti", 0.667, 0.1697, 0.9392], ["N", 0.1536, 0.9912, 0.9142], ["O", 0.5231, 0.6618, 0.9097], ["N", 0.8173, 0.0579, 0.8093], ["O", 0.7896, 0.3479, 0.9115], ["Ti", 0.0607, 0.3487, 0.7363], ["O", 0.335, 0.5166, 0.693], ["Ti", 0.4805, 0.765, 0.7744], ["O", 0.7249, 0.289, 0.7697], ["Ti", 0.3766, 0.3268, 0.8683], ["O", 0.8433, 0.4889, 0.6982], ["O", 0.4084, 0.9726, 0.8634], ["O", 0.5008, 0.5293, 0.6448], ["O", 0.932, 0.758, 0.7035], ["O", 0.1572, 0.833, 0.9643], ["Ga", 0.0262, 0.9251, 0.729], ["O", 0.6939, 0.3439, 0.6473], ["Ga", 0.6965, 0.1244, 0.7893], ["O", 0.1155, 0.084, 0.7033], ["Ga", 0.1787, 0.6791, 0.9444], ["N", 0.9067, 0.8551, 0.8137], ["O", 0.9979, 0.4783, 0.647], ["Ti", 0.1869, 0.1887, 0.9402], ["N", 0.6108, 0.731, 0.8035], ["Ti", 0.7636, 0.8953, 0.8336], ["O", 0.6051, 0.8641, 0.8615], ["O", 0.4418, 0.1184, 0.7547], ["Ga", 0.9097, 0.1842, 0.8452], ["Ti", 0.6, 0.0279, 0.8807], ["O", 0.1853, 0.8401, 0.6462], ["O", 0.3269, 0.6728, 0.9636], ["Ti", 0.1109, 0.079, 0.8838], ["Ti", 0.4927, 0.6614, 0.67], ["O", 0.7874, 0.0083, 0.6987], ["O", 0.0003, 0.0057, 0.6457], ["N", 0.536, 0.2962, 0.8629], ["N", 0.2596, 0.268, 0.901], ["Ti", 0.1473, 0.1471, 0.666], ["N", 0.2626, 0.6501, 0.8689], ["O", 0.0939, 0.8339, 0.8613], ["N", 0.3038, 0.5823, 0.7979], ["O", 0.059, 0.6569, 0.8103], ["N", 0.5045, 0.6397, 0.7497], ["Ti", 0.9666, 0.004, 0.7858], ["Ti", 0.6549, 0.991, 0.6731], ["O", 0.6208, 0.9643, 0.7615], ["O", 0.0552, 0.3473, 0.8319], ["O", 0.1697, 0.3194, 0.9639], ["O", 0.4941, 0.9878, 0.6462], ["Ti", 0.0286, 0.6363, 0.7217], ["Ga", 0.4907, 0.1596, 0.7144], ["O", 0.6852, 0.5232, 0.9112], ["O", 0.5239, 0.5221, 0.9634], ["O", 0.6522, 0.8365, 0.6465]]}, "definitions": "The barrier for holes is the channel's valence edge less the insulator's, and that for electrons is the insulator's conduction edge less the channel's. By our own rule, the glass's valence edge passes over one filled level for every 20 anions, which in oxides usually puts it 0.2 to 0.7 eV under the highest, and with nitrogen can put it further. Its conduction edge passes over up to as many empty levels that are spread over fewer than ten atoms.", "run_times": ["r²SCAN and HSE06 on the channel's crystal (8 atoms): 8 s on 16 vCPUs (Intel Xeon).", "melt, quench and vibrations of the glass with PET-MAD, 6 runs (110 atoms): 1,100 to 2,588 s each on 4 vCPUs (AMD EPYC, Intel Xeon).", "r²SCAN relaxation of the glass in the DFT code, 6 runs (110 atoms): 147 to 599 s each on 16 vCPUs (Intel Xeon).", "levels of the glass in the DFT code, once with HSE06 and twice with dielectric-dependent PBE0, 6 runs (110 atoms): 507 to 855 s each on 16 vCPUs (Intel Xeon).", "melt and quench of the insulator on the channel with PET-MAD, 10 runs (286 atoms): 1,445 to 2,382 s each on 16 vCPUs (AMD EPYC).", "r²SCAN relaxation of the stack in the DFT code, 10 runs (382 atoms): 236 to 511 s each on 16 vCPUs (Intel Xeon)."]}